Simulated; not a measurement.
{"formula": "LaFeGa4", "space_group": "Pmma", "property": "altermagnetism and spin splitting", "method": {"name": "r²SCAN", "program": "dft", "known_error": "Its classing of a given order agreed with a second analysis for all 137 antiferromagnets in our tests, so it is as sure as the calculated order and structure."}, "notes": ["In the calculated order, spins are opposed in all of the Fe–Fe pairs at 4.10 Å and in none at 4.65 Å. The real crystal's pattern can be another.", "The remaining notes are on the crystal's structure and ground state.", "r²SCAN puts the magnetic metals Cr, Fe and Co too low in energy beside many of their compounds, so one that has been made can seem unstable, most of all where that element is among its competing phases.", "r²SCAN can give a metal moments that are too large, or that the real one lacks, and can choose the wrong order."], "values": {"is_altermagnet": false, "largest_spin_moment_within_a_sphere_μB": 1.9}, "structure": {"cell": {"a": 7.657, "b": 4.104, "c": 7.02}, "sites": [["La", "2e", 0.25, 0, 0.3705], ["Fe", "2e", 0.25, 0, 0.8116], ["Ga", "2a", 0, 0, 0], ["Ga", "2f", 0.25, 0.5, 0.0405], ["Ga", "4j", 0.0728, 0.5, 0.6969]], "relaxed_in": "r²SCAN", "starting_structure": "a calculated one from the Alexandria database"}, "ground_state": {"method": "r²SCAN", "program": "dft", "energy_above_hull_meV_per_atom": 107, "magnetic_order": "antiferromagnetic"}, "notes_on_the_results": {"notes": ["It isn't an altermagnet, since a translation takes one spin's atoms to the other's, which makes the two spins' bands the same at every k-point. None of the orders that were searched is one."]}}